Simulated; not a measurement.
{"formula": "Ti3MoIn2", "space_group": "Cmmm", "property": "relaxed structure and formation energy", "method": {"name": "r²SCAN", "program": "dft", "known_error": "On alloys and other crystals with few anions or none in our tests, it missed measured formation enthalpies by 0.05 eV per atom and volumes by 1.5% on average. Its competing phases and elements may have used any of our builds. Put on one zero, their energies agreed within 0.13 meV per atom in nine of ten, but about one magnetic run in fifty ended in another state."}, "notes": ["A learned potential took the relaxation's first steps, and DFT finished it. No distortion of lower symmetry was looked for, except any that an order of spins or orbitals brings, so the crystal may be unstable against one.", "The hull is built from a list of measured and predicted phases of these elements, in the same method. Most of those were relaxed by a learned potential and then loosely by DFT, which in a few left the potential's cell as it was.", "In our tests the cohesive energies of 22 transition metals missed by 0.4 eV per atom on average, and a compound carries its elements' errors in proportion.", "The states at the Fermi level are averaged over about 0.1 eV.", "A label such as Ti1 counts that element's sites, in the structure's order.", "The formation energy is relative to ω-Ti (lower in r²SCAN than its usual form), bcc Mo and tetragonal In.", "Our list of phases has no other structure of this formula, so none was compared."], "structure": {"cell": {"a": 4.662, "b": 13.908, "c": 6.584}, "sites": [["Ti", "4k", 0, 0, 0.2401], ["Ti", "8n", 0, 0.3246, 0.223], ["Mo", "4i", 0, 0.1634, 0], ["In", "2b", 0.5, 0, 0], ["In", "2c", 0.5, 0, 0.5], ["In", "4j", 0, 0.1646, 0.5]], "relaxed_in": "r²SCAN", "before_relaxation": {"source": "a calculated one from the Alexandria database", "space_group": "Cmmm", "cell": {"a": 4.677, "b": 13.943, "c": 6.625}, "sites": [["Ti", "4k", 0, 0, 0.2395], ["Ti", "8n", 0, 0.3242, 0.2221], ["Mo", "4i", 0, 0.1636, 0], ["In", "2b", 0.5, 0, 0], ["In", "2c", 0.5, 0, 0.5], ["In", "4j", 0, 0.1645, 0.5]]}}, "values": {"formation_energy_eV_per_atom": -0.264, "energy_above_hull_meV_per_atom": 20, "cohesive_energy_eV_per_atom": 4.34, "band_gap_eV": 0.0, "states_at_fermi_level_per_eV_per_atom": 0.36, "unenhanced_sommerfeld_coefficient_mJ_per_K2_per_mol_of_atoms": 0.86, "density_g_per_cm3": 7.3, "volume_Å3_per_atom": 17.79, "magnetic_order": "none", "dimensions_of_bonding": 3, "is_polar": false, "nearest_neighbours_Å": {"Ti–Mo": 2.68, "Ti–In": 2.82}, "neighbours": {"Ti1": "2 Mo at 2.77 Å, 6 In (2 at 2.82, 2 at 2.86 and 2 at 2.89 Å) and 6 Ti (1 at 3.16, 4 at 3.38 and 1 at 3.42 Å)", "Ti2": "3 Mo (1 at 2.68 and 2 at 2.76 Å), 5 In at 2.85 to 3.05 Å and 5 Ti (1 at 2.94, 2 at 3.12 and 2 at 3.38 Å)", "Mo": "8 Ti (2 at 2.68, 4 at 2.76 and 2 at 2.77 Å), 4 In (2 at 3.26 and 2 at 3.29 Å) and 2 Mo at 3.35 Å", "In1": "8 Ti (4 at 2.82 and 4 at 2.85 Å), 4 Mo at 3.26 Å and 2 In at 3.29 Å", "In2": "8 Ti (4 at 2.89 and 4 at 3.05 Å) and 6 In (4 at 3.27 and 2 at 3.29 Å)", "In3": "8 Ti (2 at 2.86, 2 at 2.88 and 4 at 2.96 Å), 4 In (2 at 3.27 and 2 at 3.33 Å) and 2 Mo at 3.29 Å"}, "lowest_mixture_of_other_formulas": [{"formula": "Ti2MoIn", "space_group": "P4/mmm", "share_of_atoms": 0.667, "formation_energy_eV_per_atom": -0.294, "structure_is_from": "OQMD"}, {"formula": "TiIn", "space_group": "P4/mmm", "share_of_atoms": 0.333, "formation_energy_eV_per_atom": -0.263, "structure_is_from": "the Materials Project"}], "energy_above_that_mixture_meV_per_atom": 20}, "notes_on_the_results": {"notes": ["No lower state came from starting with parallel or opposed spins."]}, "run_times": {"relaxation_and_ground_state": ["The learned potential PET-MAD, first guess at the structure, which DFT may not use (12 atoms): 10 s on 4 vCPUs (AMD EPYC).", "r²SCAN single point, 8 runs (12 atoms): from 9 s (144 k-points, light settings) to 38 s (144 k-points, spin-polarised, light settings) on 4 vCPUs (AMD EPYC), summing to 2.9 min.", "r²SCAN single point, 3 runs: from 13 s (12 atoms, 432 k-points) to 19 s (12 atoms, 144 k-points, spin-polarised, light settings) on 16 vCPUs (AMD EPYC), summing to 49 s.", "r²SCAN relaxation (12 atoms, 200 k-points, 6 steps): 12 s on 16 vCPUs (AMD EPYC).", "r²SCAN single point with band energies (12 atoms, 192 k-points, bands at 188 k-points): 10 s on 16 vCPUs (AMD EPYC).", "Together these used 31 vCPU-minutes."]}}